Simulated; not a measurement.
{"formula": "K3LaTe2O9", "space_group": "P6_3/mmc", "property": "elastic stiffness", "method": {"name": "r²SCAN, from the stresses under strains of about 1% with the atoms relaxed, at 0 K", "program": "dft", "known_error": "In our tests of r²SCAN on semiconductors and insulators without moments, the bulk modulus was typically 6% from the measured one (167 crystals), and the shear modulus 4%, mostly too high (57)."}, "notes": ["The constants are the independent ones, in Voigt's notation, with x along a and y in the plane of a and b.", "The first three moduli are a polycrystal's, as Hill's means of Reuss's and Voigt's bounds, and they give the sound speeds and the Debye temperature. The hydrostatic bulk modulus is a single crystal's, in the limit of zero pressure. The minimum conductivity is Cahill's estimate of what vibrations alone would carry in the same solid fully disordered, at high temperature, and isn't the crystal's.", "An elastically stable crystal can still have unstable vibrations.", "The values leave out spin–orbit coupling.", "The remaining notes are on the crystal's structure and ground state.", "The gap in r²SCAN is typically 20 to 30% too narrow, by our tests."], "values": {"bulk_modulus_GPa": 89.9, "shear_modulus_GPa": 28.7, "young_modulus_GPa": 77.9, "poisson_ratio": 0.36, "elastically_stable": true, "elastic_constants_GPa": {"C11": 130, "C12": 52.9, "C13": 73.7, "C33": 163, "C44": 19.5}, "density_g_per_cm3": 4.51, "hydrostatic_bulk_modulus_GPa": 88.4, "bulk_modulus_bounds_GPa": [88.4, 91.4], "shear_modulus_bounds_GPa": [27.2, 30.2], "universal_anisotropy_index": 0.59, "bulk_over_shear_modulus": 3.13, "young_moduli_along_x_y_z_GPa": [92.3, 92.3, 103], "linear_compressibilities_along_x_y_z_per_TPa": [4.73, 4.73, 1.86], "longitudinal_sound_speed_km_per_s": 5.33, "transverse_sound_speed_km_per_s": 2.52, "mean_sound_speed_km_per_s": 2.84, "debye_temperature_K": 335, "minimum_lattice_thermal_conductivity_W_per_m_K": 0.91}, "structure": {"cell": {"a": 6.075, "c": 15.1}, "sites": [["K", "2b", 0, 0, 0.25], ["K", "4f", "1/3", "2/3", 0.1172], ["La", "2a", 0, 0, 0], ["Te", "4f", "1/3", "2/3", 0.6561], ["O", "6h", 0.5288, 0.0576, 0.25], ["O", "12k", 0.1794, 0.3588, 0.5946]], "relaxed_in": "r²SCAN", "starting_structure": "a measured one from the Crystallography Open Database"}, "ground_state": {"method": "r²SCAN", "program": "dft", "energy_above_hull_meV_per_atom": 0, "magnetic_order": "none"}, "run_times": {"this_property": ["r²SCAN relaxation in a fixed cell for the elastic constants, 5 runs (30 atoms, 50 k-points): from 11 s (1 step) to 46 s (7 steps) on 16 vCPUs (AMD EPYC), summing to 2.4 min."]}}